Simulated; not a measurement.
{"formula": "Eu2NiRhIn4", "space_group": "Amm2", "property": "electric field gradients and quadrupole couplings", "method": {"name": "r²SCAN", "program": "our DFT code", "known_error": "In our tests on 74 crystals, none a known magnet or with a U, 83 quadrupole couplings lay typically 10% from the measured ones, but small ones can be far off, and in four salts with nearly degenerate d orbitals Fe's Mössbauer splittings were mostly 1.6 to 3 times too large."}, "notes": ["The gradients are for atoms at rest. Vzz is the tensor's principal value of largest size. A coupling is the size of eQVzz/h, for the isotope's tabulated quadrupole moment Q (Stone, IAEA, INDC(NDS)-0833, 2021). A site's number counts its element's sites in the structure's order.", "Spin–orbit coupling is left out, which can move the gradients at and beside Eu and In. In our tests it moved some heavy elements' by next to nothing, and Bi's in Bi₂Se₃ by over half.", "The gradient at Ni is less sure than the known error says. In our repeats of gradients over 0.3 × 10²¹ V/m² that passed our other checks, our DFT code's and VASP's sizes differed by over a quarter at 17 of 48 sites of Ni and 12 of 44 of Ir, against 4% of all others.", "We haven't compared a gradient at Eu with measurement, so the known error doesn't cover it.", "The gradients are those of the magnetic state, whose order, uneven filling of the orbitals or slight distortion can give a site a gradient or an asymmetry that the structure's symmetry forbids. Where it makes a site's atoms differ, the largest is given. An NQR line leaves out the hyperfine field of that order, which would split it.", "The remaining notes are on the crystal's structure and ground state.", "r²SCAN puts Eu's filled 4f levels too high, which narrows the gap of a compound of divalent Eu or closes it, and its volume can be 5% too small.", "r²SCAN can choose the wrong magnetic order in a metal."], "caution": "Some of these results are doubtful; see the notes after them.", "values": {"sites": {"Eu1": {"Vzz_1e21_V_per_m2": 8.84, "asymmetry": 0.41, "isotope": "151Eu", "quadrupole_coupling_size_MHz": 193, "highest_NQR_line_MHz": 56.2}, "Eu2": {"Vzz_1e21_V_per_m2": 8.68, "asymmetry": 0.82, "isotope": "151Eu", "quadrupole_coupling_size_MHz": 189, "highest_NQR_line_MHz": 51.6}, "Ni": {"Vzz_1e21_V_per_m2": 2.69, "asymmetry": 0.9, "isotope": "61Ni", "quadrupole_coupling_size_MHz": 10.5, "highest_NQR_line_MHz": 5.94}, "Rh": {"Vzz_1e21_V_per_m2": 8.03, "asymmetry": 0.15}, "In1": {"Vzz_1e21_V_per_m2": 7.95, "asymmetry": 0.26, "Vzz_axis": "at 72° to its shortest bond (to Ni)", "isotope": "115In", "quadrupole_coupling_size_MHz": 148, "highest_NQR_line_MHz": 24.6}, "In2": {"Vzz_1e21_V_per_m2": 9.17, "asymmetry": 0.16, "Vzz_axis": "along c", "isotope": "115In", "quadrupole_coupling_size_MHz": 171, "highest_NQR_line_MHz": 28.5}}}, "structure": {"cell": {"a": 7.792, "b": 4.408, "c": 10.466}, "sites": [["Eu", "2a", 0, 0, 0], ["Eu", "2b", 0.5, 0, 0.1207], ["Ni", "2a", 0, 0, 0.2774], ["Rh", "2b", 0.5, 0, 0.8445], ["In", "4c", 0.192, 0, 0.7112], ["In", "4c", 0.2978, 0, 0.4068]], "relaxed_in": "r²SCAN", "starting_structure": "a calculated one from the Open Quantum Materials Database"}, "ground_state": {"method": "r²SCAN", "program": "our DFT code", "energy_above_hull_meV_per_atom": 13, "magnetic_order": "ferromagnetic"}, "notes_on_the_results": {"notes": ["By Löwdin's projections, In1's p orbital along the axis of Vzz holds 0.69 electrons, and the two across it 0.74 each on average; In2's p orbital along the axis of Vzz holds 0.66 electrons, and the two across it 0.72 each on average. These counts move charge from anions to cations, so they compare only between sites with like neighbours, and to about 0.03 electron. In our tests an imbalance of under 0.2 electron followed the gradient poorly.", "At Eu1, Eu2, Ni and Rh, a coarser mesh of k-points may change the gradient by up to a quarter, or by 0.04 × 10²¹ V/m² where it is small.", "Where the asymmetry is near 1, Vzz's sign and axis say little."]}, "run_times": {"this_property": ["Our DFT code, r²SCAN single point with electric field gradients, 2 runs (8 atoms, spin-polarised): 5.6 min (1,024 k-points) and 7.0 min (2,240 k-points) on 16 vCPUs (Intel Xeon).", "Our DFT code, r²SCAN single point (8 atoms, 576 k-points, spin-polarised): 3.3 min on 16 vCPUs (Intel Xeon).", "Together these used 4.2 vCPU-hours."]}}